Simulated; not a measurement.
{"formula": "LiScTeS4", "space_group": "Imma", "property": "orbital make-up of the electronic states", "method": {"name": "r²SCAN, with Löwdin's projections of the states", "program": "our DFT code", "known_error": "In our tests on 61 crystals, our DFT code and VASP agreed within 0.05 eV on a centre and 1 point on a share nine times in ten, but another choice of orbitals often changes a share by 10 to 60% of itself, and typically moves a centre by 0.1 eV, or by 0.3 for an early metal's d and 0.7 for a metal's p."}, "notes": ["Our DFT code projects the states on free atoms' orbitals, made orthogonal by Löwdin's method, and our own script averages over energy, so counts and shares are approximate.", "A shell's centre is the mean energy of the middle 80% of its filled states, over all its element's atoms, and its marks are the means around their 10% and 90% points. Its count includes its share of the bonds, so a formally empty shell has one too.", "Energies are from the valence-band top, and states are counted down to −17 eV. A shell may have gaps between its marks, so its centre is a mean and needn't be a level. Weight in a distant band can pull a mark far out, and the centre too.", "The shares of the highest filled and the lowest empty state are means over any states that are degenerate with them. Those within 0.3 eV can differ, since a flatter band nearby can outweigh that state.", "The rest of the states lies in shells that aren't named, such as most elements' outer s, or in no orbital, as between the atoms. Most metals' empty p shells aren't projected on, so their neighbours' counts and shares take in part of that weight.", "The d shell of Sc is wide enough to take in part of the neighbours' states, so its weight in the filled states can be too high.", "These states are calculated without spin–orbit coupling, which would split Te 5p."], "caution": "The crystal's structure or ground state is in some doubt; see the notes after the results.", "structure": {"cell": {"a": 7.499, "b": 7.677, "c": 10.908}, "sites": [["Li", "4e", 0, 0.25, 0.6415], ["Sc", "4c", 0.25, 0.25, 0.25], ["Te", "4a", 0, 0, 0], ["S", "8h", 0, 0.0191, 0.2418], ["S", "8i", 0.2477, 0.25, 0.011]], "relaxed_in": "r²SCAN", "starting_structure": "a calculated one from the Alexandria database"}, "values": {"filled_shells": {"Sc 3d": {"electrons_per_atom": 1.6, "centre_eV": null, "lower_mark_eV": null, "upper_mark_eV": -1.2}, "Te 5s": {"electrons_per_atom": 2.0, "centre_eV": -11.37, "lower_mark_eV": -15.1, "upper_mark_eV": -1.8}, "Te 5p": {"electrons_per_atom": 2.9, "centre_eV": null, "lower_mark_eV": null, "upper_mark_eV": -3.7}, "S 3p": {"electrons_per_atom": 4.8, "centre_eV": -2.63, "lower_mark_eV": -5.0, "upper_mark_eV": -1.2}}, "shares_within_0.3_eV_of_the_valence_band_top_percent": {"S 3p": 80, "Te 5s": 14, "Sc 3d": 3, "Te 5p": 1, "the rest": 2}, "shares_within_0.3_eV_of_the_conduction_band_bottom_percent": {"Te 5p": 53, "S 3p": 28, "Sc 3d": 3, "the rest": 15}, "shares_of_the_highest_filled_state_percent": {"S 3p": 85, "Te 5s": 14, "the rest": 1}, "shares_of_the_lowest_empty_state_percent": {"Te 5p": 56, "S 3p": 23, "Sc 3d": 3, "the rest": 17}}, "ground_state": {"method": "r²SCAN", "program": "our DFT code", "energy_above_hull_meV_per_atom": 42, "magnetic_order": "none"}, "notes_on_the_results": {"notes": ["Part of Sc 3d lies far down, among the s bands, which pull its lower mark down to −10.1 eV, and can pull its centre too, which comes out at −3.05 eV, so neither is given as a value.", "Part of Te 5p lies far down, among the s bands, which pull its lower mark down to −12.6 eV, and can pull its centre too, which comes out at −5.68 eV, so neither is given as a value.", "The remaining notes are on the crystal's structure and ground state.", "Without spin–orbit coupling, a narrow gap in r²SCAN of a compound of Sb, Te, Hg or Tl can be too wide as well as too narrow."]}, "run_times": {"this_property": ["Our DFT code, r²SCAN single point with density of states (14 atoms, 5×5×5 k-mesh, 11×11×11 k-mesh for the density of states): 39 s on 16 vCPUs (Intel Xeon)."]}}